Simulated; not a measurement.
{"formula": "Mn5Ru3", "space_group": "Cmmm", "property": "electric field gradients and quadrupole couplings", "method": {"name": "r²SCAN", "program": "dft", "known_error": "In our tests on 74 crystals, none a known magnet or with a U, 83 quadrupole couplings lay typically 10% from the measured ones, but small ones can be far off, and in four salts with nearly degenerate d orbitals Fe's Mössbauer splittings were mostly 1.6 to 3 times too large."}, "notes": ["The gradients are for atoms at rest. Vzz is the tensor's principal value of largest size. A coupling is the size of eQVzz/h, for the isotope's tabulated quadrupole moment Q (Stone, IAEA, INDC(NDS)-0833, 2021). A site's number counts its element's sites in the structure's order.", "The gradients are those of the magnetic state, whose order, uneven filling of the orbitals or slight distortion can give a site a gradient or an asymmetry that the structure's symmetry forbids. Where it makes a site's atoms differ, the largest is given. An NQR line leaves out the hyperfine field of that order, which would split it.", "The remaining notes are on the crystal's structure and ground state.", "r²SCAN can give a metal moments that are too large, or that the real one lacks, and can choose the wrong order.", "r²SCAN's large moments on Mn made several metals' volumes over 5% too large in our tests."], "caution": "Some of these results are doubtful; see the notes after them.", "structure": {"cell": {"a": 7.564, "b": 7.332, "c": 3.901}, "sites": [["Mn", "2a", 0, 0, 0], ["Mn", "4e", 0.25, 0.25, 0], ["Mn", "4h", 0.2694, 0, 0.5], ["Ru", "2b", 0.5, 0, 0], ["Ru", "4j", 0, 0.2285, 0.5]], "relaxed_in": "r²SCAN", "starting_structure": "a calculated one from the Alexandria database"}, "values": {"sites": {"Mn1": {"Vzz_1e21_V_per_m2": 4.45, "asymmetry": 0.6, "Vzz_axis": "along a", "isotope": "55Mn", "quadrupole_coupling_size_MHz": 35.5, "highest_NQR_line_MHz": 10.0}, "Mn2": {"Vzz_1e21_V_per_m2": 2.29, "asymmetry": 0.7, "Vzz_axis": "at 27° to its shortest bond (to Mn)", "isotope": "55Mn", "quadrupole_coupling_size_MHz": 18.3, "highest_NQR_line_MHz": 5.08}, "Mn3": {"Vzz_1e21_V_per_m2": 1.89, "asymmetry": 0.72, "Vzz_axis": "along c", "isotope": "55Mn", "quadrupole_coupling_size_MHz": 15.1, "highest_NQR_line_MHz": 4.18}, "Ru1": {"Vzz_1e21_V_per_m2": 1.72, "asymmetry": 0.62, "isotope": "101Ru", "quadrupole_coupling_size_MHz": 19.1, "highest_NQR_line_MHz": 5.39}, "Ru2": {"Vzz_1e21_V_per_m2": -2.28, "asymmetry": 0.24, "isotope": "101Ru", "quadrupole_coupling_size_MHz": 25.4, "highest_NQR_line_MHz": 7.52}}}, "ground_state": {"method": "r²SCAN", "program": "dft", "energy_above_hull_meV_per_atom": 2, "magnetic_order": "ferrimagnetic"}, "notes_on_the_results": {"notes": ["By Löwdin's projections, Mn1's d orbitals hold 5.57 electrons, and dxy + dx²−y² − (dxz + dyz)/2 − dz² is +0.06, with z along the axis of Vzz; Mn2's d orbitals hold 5.57 electrons, and dxy + dx²−y² − (dxz + dyz)/2 − dz² is 0.00, with z along the axis of Vzz; Mn3's d orbitals hold 5.59 electrons, and dxy + dx²−y² − (dxz + dyz)/2 − dz² is 0.00, with z along the axis of Vzz. These counts move charge from anions to cations, so they compare only between sites with like neighbours, and to about 0.03 electron. A positive imbalance makes Vzz more positive, but uneven p orbitals, which aren't counted, often outweigh it.", "At Ru1 and Ru2, a coarser mesh of k-points may change the gradient by up to a quarter, or by 0.04 × 10²¹ V/m² where it is small."]}, "run_times": {"this_property": ["r²SCAN single point with electric field gradients, 2 runs (8 atoms, spin-polarised): 44 s (1,728 k-points) and 95 s (3,584 k-points) on 16 vCPUs (AMD EPYC).", "r²SCAN single point (8 atoms, 800 k-points, spin-polarised): 37 s on 16 vCPUs (AMD EPYC).", "Together these used 47 vCPU-minutes."]}}